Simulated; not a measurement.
{"material": "MgLa on AlGaAs₂(110)", "family": "metallic compounds on III–V and II–VI semiconductors", "design": {"semiconductor": "AlGaAs2", "face": "(110)", "contact": "MgLa"}, "name": "MgLa on AlGaAs₂(110)", "semiconductor": "AlGaAs2", "semiconductor_face": "(110)", "contact": "MgLa", "contact_structure": "relaxed from COD 1523871", "contact_space_group": "Pm-3m", "spin": "none, so any magnetic order is left out", "terminating_element": null, "segregated_element": null, "method": "Periodic cells of alternating semiconductor and contact, each with two interfaces and its own orientation of the contact, which takes the strain. The learned potential PET-MAD chose each cell's endings and arrangement. Our DFT code then relaxed all but the semiconductor's middle in r²SCAN (with that build's own PAW datasets, at 480 eV). That build's own runs of the bulk crystals set its energies and levels against tables of the crystals' lattices, energies of formation and HSE06 band edges. Those tables and the comparison with measurements were made beforehand, with older builds of our DFT code. The potential searched cell 3 twice, on slabs with 6 and with 12 Å of the contact, and the first structure was kept unless the second was over 0.02 J/m² lower by that potential. A barrier joins r²SCAN's Fermi level to the bulk's HSE06 band edges through the electrostatic potential in that middle, with spin–orbit coupling in the valence edge. It and the interface energy are means of the cell's two interfaces. The interface energy is against the bulk semiconductor and the strained contact, whose strain energy is the learned potential's, at the chemical potentials given, which are in the middle of any range that is left free, and against the pure element for any added atoms. That with no reservoir has each cell at the potentials that favour it least, of those that the two crystals allow with the difference between the two mixed elements held as given. A relaxation has settled once its forces are under 0.12 eV/Å and the next step promises under 0.03 eV, or once they are under 0.35 eV/Å and two steps have gained under 0.03 eV.", "check_against_measurements": {"summary": "This method failed its comparison with measurements on such contacts. Against 47 published barriers of cleanly laid contacts on III–V crystals, nearly all pure metals and two on an antimony-covered face, it was 0.30 eV off (root mean square), and 0.19 eV too low on average. The difference between two contacts on one crystal was 0.22 eV off, which is worse than the 0.17 eV of predicting none, though the difference between two semiconductors under one metal did beat that. These compounds, the ordered alloys and interface energies are unchecked. So these values are this method's, and aren't known to be a real contact's.", "properties": {}}, "notes": ["arsenic's chemical potential is against its layers as r²SCAN relaxed them, which lie much further apart than in grey arsenic", "every interface is clean and at 0 K; the search lets the outer 3 to 4 Å of each crystal mix, which for a reactive metal can take up most or all of the contact, as that may be only 11 Å thick", "the search is short and can miss the lowest arrangement, and the barriers have no image lowering or band bending", "the k-mesh is shifted to leave out the zone's centre, so states at a band's very edge aren't sampled; a negative barrier means that the Fermi level lies in the band, and its size is rough", "VASP supplied the band edges' small steps from the k-mesh to the true extrema, and the spin–orbit shift", "the two mixed elements' chemical potentials differ as the energies of formation of AlAs and GaAs do, or as nearly as the contact allows", "AlGaAs₂ is an ordered crystal, which stands for the alloy with equal parts", "a parent compound's calculated gap is 0.2 to 0.4 eV too narrow, so this crystal's is probably narrower than the real alloy's"], "caution": "Some of these results are doubtful; see the notes after them.", "electron_barrier_eV": 0.79, "hole_barrier_eV": 0.94, "hse06_band_gap_eV": 1.74, "interface_energy_J_per_m2": null, "interface_energy_with_no_reservoir_J_per_m2": null, "values_are": "means over the cells", "cells_without_a_result": 0, "barrier_standard_error_eV": 0.12, "barrier_standard_error_is": "from these cells' scatter", "chemical_potentials_against_the_elements_eV": {"Al": -0.79, "Ga": -0.45, "As": -0.45, "Mg": -0.13, "La": -0.13}, "cells": [{"contact_face": "(110)", "contact_strains_percent": [0.9, 0.7], "area_angstrom2": 45.5, "formula": "Al13As29Ga14La13Mg6", "electron_barrier_eV": 1.03, "hole_barrier_eV": 0.71, "interface_energy_J_per_m2": null, "rough_electron_barriers_at_the_semiconductors_upper_and_lower_faces_from_the_field_in_its_middle_eV": [0.94, 1.11], "k_mesh": [4, 4, 1], "largest_force_eV_per_angstrom": 0.05, "relaxation_settled": true, "thickest_mixed_layer_angstrom": 3.7, "contact_atoms": 19, "contact_atoms_over_3.6_angstrom_from_the_semiconductors": 4, "structure_from_the_learned_potential": {"lattice_angstrom": [[4.015, 5.667, 0.0], [-4.015, 5.667, 0.0], [-2.153, -2.215, 41.328]], "species": ["Mg", "La", "La", "Mg", "As", "As", "As", "La", "La", "La", "Ga", "As", "As", "Al", "Ga", "Al", "Al", "As", "As", "Ga", "As", "Ga", "As", "Al", "Al", "As", "As", "Ga", "As", "Ga", "As", "Al", "Al", "As", "As", "Ga", "As", "Ga", "As", "Al", "Al", "As", "As", "Ga", "As", "Ga", "As", "As", "As", "Al", "Al", "Ga", "Ga", "As", "As", "As", "As", "La", "La", "Al", "Al", "As", "As", "La", "La", "Ga", "Ga", "La", "Mg", "Mg", "La", "Mg", "Mg", "La", "La"], "cartesian_positions_angstrom": [[-1.708, 4.782, -17.253], [0.042, 1.626, -16.644], [0.03, 7.959, -16.612], [1.877, 4.804, -16.198], [0.469, 10.454, -15.054], [1.605, 2.707, -14.453], [1.541, 6.876, -14.419], [-0.714, 4.742, -14.082], [-0.112, 1.09, -12.623], [-0.168, 8.429, -12.454], [-1.588, 3.854, -11.39], [-2.106, 7.283, -10.184], [1.985, 7.129, -10.206], [-0.195, 5.678, -10.138], [0.324, 10.916, -10.08], [2.041, 8.436, -8.066], [-2.055, 8.504, -8.053], [-0.017, 4.303, -8.064], [0.016, 9.835, -7.953], [4.015, 5.667, -6.022], [-2.007, 7.089, -6.022], [-0.0, 5.667, -6.022], [2.007, 7.089, -6.022], [2.007, 2.833, -4.015], [2.007, 8.5, -4.015], [-0.0, 9.911, -4.015], [-0.0, 4.245, -4.015], [4.015, 5.667, -2.007], [-2.007, 7.089, -2.007], [-0.0, 5.667, -2.007], [2.007, 7.089, -2.007], [-2.007, 8.5, -0.0], [2.007, 8.5, -0.0], [-0.0, 9.911, 0.0], [-0.0, 4.245, 0.0], [4.015, 5.667, 2.007], [-2.007, 7.089, 2.007], [-0.0, 5.667, 2.007], [2.007, 7.089, 2.007], [-2.007, 8.5, 4.015], [2.007, 8.5, 4.015], [-0.0, 9.911, 4.015], [0.0, 4.245, 4.015], [4.015, 5.667, 6.022], [-2.007, 7.089, 6.022], [-0.0, 5.667, 6.022], [2.007, 7.089, 6.022], [-0.003, 4.192, 7.967], [-0.002, 9.859, 7.966], [2.005, 8.454, 8.094], [-2.01, 8.454, 8.094], [-0.001, 5.708, 9.831], [-0.001, 11.374, 9.831], [-2.009, 7.136, 10.191], [2.007, 7.135, 10.192], [-0.006, 4.288, 11.851], [-0.005, 9.957, 11.848], [-0.01, 7.162, 12.831], [-0.01, 1.494, 12.833], [2.003, 4.085, 13.238], [-2.015, 4.089, 13.239], [2.005, 5.846, 15.049], [-2.026, 5.847, 15.061], [-1.958, 8.645, 16.268], [1.932, 8.645, 16.255], [-0.02, 11.537, 16.693], [0.002, 5.857, 16.668], [-1.994, 5.384, 19.027], [0.051, 8.175, 19.291], [-0.045, 2.429, 18.849], [1.979, 5.341, 19.05], [0.002, 10.769, 21.838], [-0.016, 5.728, 21.842], [-2.368, 8.233, 21.724], [2.413, 8.233, 21.827]]}, "structure_relaxed_in_r2scan": {"lattice_angstrom": [[4.015, 5.667, 0.0], [-4.015, 5.667, 0.0], [-1.997, -2.271, 41.291]], "species": ["Mg", "La", "La", "Mg", "As", "As", "As", "La", "La", "La", "Ga", "As", "As", "Al", "Ga", "Al", "Al", "As", "As", "Ga", "As", "Ga", "As", "Al", "Al", "As", "As", "Ga", "As", "Ga", "As", "Al", "Al", "As", "As", "Ga", "As", "Ga", "As", "Al", "Al", "As", "As", "Ga", "As", "Ga", "As", "As", "As", "Al", "Al", "Ga", "Ga", "As", "As", "As", "As", "La", "La", "Al", "Al", "As", "As", "La", "La", "Ga", "Ga", "La", "Mg", "Mg", "La", "Mg", "Mg", "La", "La"], "cartesian_positions_angstrom": [[-1.815, 4.811, -17.113], [-0.056, 1.712, -16.605], [-0.072, 7.922, -16.586], [1.71, 4.815, -16.296], [0.488, 10.486, -15.054], [1.571, 2.821, -14.43], [1.509, 6.818, -14.43], [-0.704, 4.786, -13.974], [-0.151, 1.146, -12.615], [-0.131, 8.495, -12.473], [-1.514, 3.765, -11.324], [-2.038, 7.274, -10.232], [2.009, 7.07, -10.17], [-0.153, 5.673, -10.074], [0.377, 10.907, -10.12], [2.038, 8.43, -8.071], [-2.022, 8.489, -8.083], [0.001, 4.27, -8.027], [0.034, 9.849, -7.963], [4.015, 5.667, -6.022], [-2.007, 7.089, -6.022], [0.0, 5.667, -6.022], [2.007, 7.089, -6.022], [2.007, 2.833, -4.015], [2.007, 8.5, -4.015], [0.0, 9.911, -4.015], [0.0, 4.245, -4.015], [4.015, 5.667, -2.007], [-2.007, 7.089, -2.007], [0.0, 5.667, -2.007], [2.007, 7.089, -2.007], [-2.007, 8.5, 0.0], [2.007, 8.5, 0.0], [0.0, 9.911, 0.0], [0.0, 4.245, 0.0], [4.015, 5.667, 2.007], [-2.007, 7.089, 2.007], [0.0, 5.667, 2.007], [2.007, 7.089, 2.007], [-2.007, 8.5, 4.015], [2.007, 8.5, 4.015], [0.0, 9.911, 4.015], [0.0, 4.245, 4.015], [4.015, 5.667, 6.022], [-2.007, 7.089, 6.022], [0.0, 5.667, 6.022], [2.007, 7.089, 6.022], [-0.003, 4.191, 7.963], [-0.003, 9.858, 7.958], [2.003, 8.452, 8.097], [-2.01, 8.452, 8.097], [-0.005, 5.713, 9.831], [-0.006, 11.386, 9.82], [-2.013, 7.145, 10.191], [2.002, 7.146, 10.191], [-0.007, 4.329, 11.884], [-0.009, 10.003, 11.861], [-0.01, 7.185, 12.848], [-0.009, 1.508, 12.864], [2.009, 4.128, 13.254], [-2.025, 4.133, 13.249], [1.994, 5.897, 15.051], [-2.016, 5.9, 15.054], [-1.948, 8.717, 16.233], [1.918, 8.718, 16.221], [-0.014, 11.682, 16.596], [-0.008, 5.927, 16.596], [-1.994, 5.334, 19.006], [0.014, 8.116, 19.19], [-0.037, 2.403, 18.883], [1.992, 5.313, 19.015], [-0.016, 10.838, 21.818], [-0.013, 5.639, 21.807], [-2.246, 8.21, 21.695], [2.231, 8.221, 21.763]]}}, {"contact_face": "(100)", "contact_strains_percent": [7.0, 0.7], "area_angstrom2": 68.3, "formula": "Al21As46Ga23La16Mg14", "electron_barrier_eV": 0.65, "hole_barrier_eV": 1.09, "interface_energy_J_per_m2": null, "k_mesh": [6, 2, 1], "largest_force_eV_per_angstrom": 0.099, "relaxation_settled": true, "thickest_mixed_layer_angstrom": 6.2, "contact_atoms": 30, "contact_atoms_over_3.6_angstrom_from_the_semiconductors": 0, "structure_from_the_learned_potential": {"lattice_angstrom": [[0.0, 5.667, 0.0], [-12.044, 0.0, 0.0], [-3.884, -2.764, 42.424]], "species": ["As", "Ga", "Ga", "Mg", "Mg", "Mg", "Mg", "Mg", "La", "As", "As", "La", "As", "La", "As", "La", "Ga", "Al", "Al", "As", "As", "Al", "As", "As", "Ga", "As", "Ga", "Ga", "Al", "Al", "Al", "As", "As", "As", "Ga", "As", "Ga", "As", "Ga", "As", "Al", "Al", "Al", "As", "As", "As", "Ga", "As", "Ga", "As", "Ga", "As", "Al", "Al", "Al", "As", "As", "As", "Ga", "As", "Ga", "As", "Ga", "As", "Al", "Al", "Al", "As", "As", "As", "Ga", "As", "Ga", "As", "Ga", "As", "As", "As", "As", "Al", "Al", "Al", "Ga", "Ga", "As", "Ga", "As", "As", "Al", "Al", "Al", "As", "La", "La", "La", "As", "Ga", "As", "La", "Mg", "Mg", "Mg", "Mg", "Mg", "As", "As", "As", "Ga", "La", "La", "La", "La", "Mg", "Mg", "Mg", "Mg", "La", "La", "La", "La"], "cartesian_positions_angstrom": [[-10.136, 0.338, -19.057], [-7.051, 3.141, -18.381], [-3.746, 5.644, -18.115], [-1.578, 3.259, -17.584], [-8.923, 1.815, -16.924], [0.109, 6.04, -17.107], [-5.981, 1.014, -16.932], [-8.775, 4.644, -16.918], [-5.432, 3.877, -15.32], [-10.28, 0.392, -15.152], [-2.158, 3.36, -14.966], [-11.252, 3.252, -14.662], [-5.61, 1.032, -14.296], [-2.711, 0.554, -15.028], [-7.981, 3.405, -13.491], [-8.417, 0.588, -12.835], [-11.955, 0.754, -13.131], [-5.781, 2.599, -12.315], [-1.826, 2.822, -12.326], [-3.895, 4.247, -12.301], [-11.777, 4.313, -11.861], [-9.395, 3.547, -11.42], [-6.12, 1.27, -10.212], [-2.042, 1.462, -10.185], [-4.022, 5.561, -10.204], [-9.939, 1.518, -10.014], [-8.198, 5.389, -9.959], [-12.067, 5.82, -9.91], [-5.998, 2.74, -8.106], [-2.028, 2.817, -8.082], [-10.022, 2.867, -7.963], [-4.032, 4.236, -8.106], [-0.001, 4.26, -8.023], [-7.978, 4.18, -7.92], [-8.029, 0.0, -6.022], [-10.037, 1.422, -6.022], [-4.015, 0.0, -6.022], [-6.022, 1.422, -6.022], [-0.0, 0.0, -6.022], [-2.007, 1.422, -6.022], [-10.037, 2.833, -4.015], [-6.022, 2.833, -4.015], [-2.007, 2.833, -4.015], [-8.029, 4.245, -4.015], [-4.015, 4.245, -4.015], [-0.0, 4.245, -4.015], [-8.029, 0.0, -2.007], [-10.037, 1.422, -2.007], [-4.015, 0.0, -2.007], [-6.022, 1.422, -2.007], [-0.0, 0.0, -2.007], [-2.007, 1.422, -2.007], [-10.037, 2.833, -0.0], [-6.022, 2.833, -0.0], [-2.007, 2.833, -0.0], [-8.029, 4.245, 0.0], [-4.015, 4.245, 0.0], [-0.0, 4.245, 0.0], [-8.029, 0.0, 2.007], [-10.037, 1.422, 2.007], [-4.015, 0.0, 2.007], [-6.022, 1.422, 2.007], [-0.0, 0.0, 2.007], [-2.007, 1.422, 2.007], [-10.037, 2.833, 4.015], [-6.022, 2.833, 4.015], [-2.007, 2.833, 4.015], [-8.029, 4.245, 4.015], [-4.015, 4.245, 4.015], [-0.0, 4.245, 4.015], [-8.029, 0.0, 6.022], [-10.037, 1.422, 6.022], [-4.015, 0.0, 6.022], [-6.022, 1.422, 6.022], [-0.0, 0.0, 6.022], [-2.007, 1.422, 6.022], [-3.963, 4.201, 8.01], [-8.055, 4.206, 7.986], [-0.035, 4.242, 8.0], [-5.994, 2.866, 7.953], [-10.082, 2.8, 8.06], [-1.97, 2.735, 8.148], [-7.955, 5.604, 9.946], [-4.53, 5.21, 10.132], [-6.058, 1.592, 10.028], [-11.978, 5.461, 10.083], [-10.094, 1.464, 10.194], [-1.618, 1.811, 10.567], [-4.015, 1.619, 11.627], [-11.552, 3.196, 11.398], [-5.9, 4.099, 11.886], [-8.516, 4.361, 12.042], [-7.676, 1.563, 12.596], [-2.491, 4.487, 12.371], [-11.113, 0.273, 12.992], [-5.055, 0.193, 13.626], [-4.809, 2.831, 13.852], [-11.627, 3.058, 13.98], [-7.505, 4.413, 15.027], [-2.182, 1.778, 14.914], [-9.531, 1.642, 15.653], [-3.861, 4.568, 15.756], [-0.805, 4.716, 15.65], [-6.265, 1.625, 15.842], [-11.147, 0.292, 17.378], [-2.103, 3.149, 17.446], [-8.173, 3.06, 17.675], [-5.221, 0.169, 17.706], [-11.174, 3.141, 18.418], [-8.221, 0.231, 18.609], [-5.104, 3.06, 18.608], [-2.124, 0.358, 18.447], [-11.287, 0.303, 20.676], [-8.131, 3.013, 20.631], [-5.21, 0.256, 20.537], [-1.994, 3.199, 20.58], [-11.084, 3.121, 22.648], [-8.175, 0.124, 22.764], [-5.208, 3.128, 22.531], [-2.299, 0.405, 22.768]]}, "structure_relaxed_in_r2scan": {"lattice_angstrom": [[0.0, 5.667, 0.0], [-12.044, 0.0, 0.0], [-4.12, -2.878, 42.687]], "species": ["As", "Ga", "Ga", "Mg", "Mg", "Mg", "Mg", "Mg", "La", "As", "As", "La", "As", "La", "As", "La", "Ga", "Al", "Al", "As", "As", "Al", "As", "As", "Ga", "As", "Ga", "Ga", "Al", "Al", "Al", "As", "As", "As", "Ga", "As", "Ga", "As", "Ga", "As", "Al", "Al", "Al", "As", "As", "As", "Ga", "As", "Ga", "As", "Ga", "As", "Al", "Al", "Al", "As", "As", "As", "Ga", "As", "Ga", "As", "Ga", "As", "Al", "Al", "Al", "As", "As", "As", "Ga", "As", "Ga", "As", "Ga", "As", "As", "As", "As", "Al", "Al", "Al", "Ga", "Ga", "As", "Ga", "As", "As", "Al", "Al", "Al", "As", "La", "La", "La", "As", "Ga", "As", "La", "Mg", "Mg", "Mg", "Mg", "Mg", "As", "As", "As", "Ga", "La", "La", "La", "La", "Mg", "Mg", "Mg", "Mg", "La", "La", "La", "La"], "cartesian_positions_angstrom": [[-10.415, 0.475, -19.229], [-7.355, 3.315, -18.46], [-3.924, 6.053, -18.25], [-1.764, 3.186, -17.731], [-9.366, 1.955, -17.213], [-0.099, 5.995, -17.206], [-6.283, 1.047, -17.028], [-9.181, 4.788, -17.168], [-5.364, 3.858, -15.43], [-10.396, 0.498, -15.26], [-2.368, 3.482, -15.14], [-11.444, 3.36, -14.722], [-5.619, 1.024, -14.394], [-2.611, 0.672, -14.934], [-8.006, 3.394, -13.444], [-8.434, 0.576, -13.02], [-11.718, 1.095, -12.876], [-5.794, 2.583, -12.328], [-1.788, 2.822, -12.302], [-3.897, 4.2, -12.306], [-11.834, 4.457, -11.953], [-9.545, 3.51, -11.489], [-6.137, 1.26, -10.227], [-2.045, 1.469, -10.149], [-4.035, 5.545, -10.212], [-9.926, 1.563, -9.968], [-8.247, 5.385, -10.029], [-12.041, 5.848, -9.896], [-6.009, 2.729, -8.132], [-2.036, 2.831, -8.074], [-10.008, 2.891, -7.942], [-4.041, 4.245, -8.09], [0.001, 4.261, -8.017], [-7.973, 4.206, -7.942], [-8.029, 0.0, -6.022], [-10.037, 1.422, -6.022], [-4.015, 0.0, -6.022], [-6.022, 1.422, -6.022], [0.0, 0.0, -6.022], [-2.007, 1.422, -6.022], [-10.037, 2.833, -4.015], [-6.022, 2.833, -4.015], [-2.007, 2.833, -4.015], [-8.029, 4.245, -4.015], [-4.015, 4.245, -4.015], [0.0, 4.245, -4.015], [-8.029, 0.0, -2.007], [-10.037, 1.422, -2.007], [-4.015, 0.0, -2.007], [-6.022, 1.422, -2.007], [0.0, 0.0, -2.007], [-2.007, 1.422, -2.007], [-10.037, 2.833, 0.0], [-6.022, 2.833, 0.0], [-2.007, 2.833, 0.0], [-8.029, 4.245, 0.0], [-4.015, 4.245, 0.0], [0.0, 4.245, 0.0], [-8.029, 0.0, 2.007], [-10.037, 1.422, 2.007], [-4.015, 0.0, 2.007], [-6.022, 1.422, 2.007], [0.0, 0.0, 2.007], [-2.007, 1.422, 2.007], [-10.037, 2.833, 4.015], [-6.022, 2.833, 4.015], [-2.007, 2.833, 4.015], [-8.029, 4.245, 4.015], [-4.015, 4.245, 4.015], [0.0, 4.245, 4.015], [-8.029, 0.0, 6.022], [-10.037, 1.422, 6.022], [-4.015, 0.0, 6.022], [-6.022, 1.422, 6.022], [0.0, 0.0, 6.022], [-2.007, 1.422, 6.022], [-4.001, 4.22, 7.995], [-8.033, 4.227, 8.056], [-0.025, 4.265, 7.968], [-6.033, 2.802, 8.02], [-10.07, 2.852, 8.065], [-2.004, 2.778, 8.075], [-7.289, 4.884, 10.332], [-3.949, 5.508, 10.097], [-5.932, 1.363, 10.053], [-12.159, 5.682, 9.94], [-10.312, 1.768, 10.286], [-2.012, 1.567, 10.259], [-4.095, 1.402, 12.374], [-11.139, 3.808, 11.405], [-5.325, 3.572, 11.281], [-9.01, 4.812, 12.146], [-7.941, 1.923, 12.312], [-2.562, 4.069, 12.594], [-11.739, 0.839, 12.87], [-5.728, 0.268, 13.878], [-5.6, 3.27, 13.87], [-11.665, 3.614, 14.004], [-8.374, 4.653, 15.094], [-3.465, 1.631, 15.27], [-10.11, 1.887, 15.767], [-4.356, 4.527, 15.883], [-1.233, 4.808, 15.794], [-6.8, 1.88, 15.872], [-11.578, 0.42, 17.482], [-2.524, 3.221, 17.628], [-8.7, 3.217, 17.777], [-5.72, 0.319, 17.654], [-11.647, 3.274, 18.657], [-8.658, 0.418, 18.801], [-5.609, 3.199, 18.786], [-2.66, 0.426, 18.601], [-11.722, 0.434, 20.811], [-8.616, 3.221, 20.831], [-5.693, 0.352, 20.667], [-2.536, 3.263, 20.666], [-11.617, 3.258, 22.756], [-8.608, 0.372, 22.902], [-5.627, 3.202, 22.631], [-2.853, 0.44, 22.703]]}}, {"contact_face": "(110)", "contact_strains_percent": [0.9, 0.7], "area_angstrom2": 68.3, "formula": "Al20As45Ga22La18Mg14", "electron_barrier_eV": 0.71, "hole_barrier_eV": 1.03, "interface_energy_J_per_m2": null, "rough_electron_barriers_at_the_semiconductors_upper_and_lower_faces_from_the_field_in_its_middle_eV": [0.85, 0.57], "k_mesh": [4, 4, 1], "largest_force_eV_per_angstrom": 0.108, "relaxation_settled": true, "thickest_mixed_layer_angstrom": 5.3, "contact_atoms": 32, "contact_atoms_over_3.6_angstrom_from_the_semiconductors": 7, "structure_from_the_learned_potential": {"lattice_angstrom": [[4.015, 5.667, 0.0], [-8.029, 5.667, 0.0], [3.638, -1.148, 43.23]], "species": ["Mg", "Mg", "Mg", "La", "La", "La", "As", "As", "Mg", "As", "Mg", "La", "La", "Mg", "As", "As", "La", "Ga", "As", "Al", "Al", "La", "As", "As", "Ga", "As", "Ga", "Ga", "As", "Al", "Al", "Al", "As", "As", "Ga", "As", "Ga", "As", "Ga", "As", "Al", "Al", "Al", "As", "As", "As", "Ga", "As", "Ga", "As", "Ga", "As", "Al", "Al", "Al", "As", "As", "As", "Ga", "As", "Ga", "As", "Ga", "As", "Al", "Al", "Al", "As", "As", "As", "Ga", "As", "Ga", "As", "Ga", "As", "As", "As", "As", "Al", "Al", "Al", "Ga", "As", "Ga", "Ga", "As", "As", "Al", "As", "As", "As", "La", "La", "Al", "Al", "As", "La", "La", "Ga", "As", "La", "Mg", "Mg", "Ga", "As", "Ga", "La", "La", "Mg", "Mg", "Mg", "La", "Mg", "Mg", "Mg", "La", "La", "La"], "cartesian_positions_angstrom": [[-5.489, 8.337, -18.911], [1.161, 7.475, -18.57], [-4.556, 4.831, -18.466], [-2.184, 7.593, -18.356], [-0.389, 4.347, -18.186], [4.061, 5.749, -18.017], [-1.26, 2.194, -16.419], [-5.477, 9.319, -16.337], [-4.838, 6.618, -16.019], [-2.069, 6.224, -15.775], [-3.279, 3.803, -15.873], [1.069, 6.046, -14.838], [-2.689, 9.348, -14.843], [0.632, 2.389, -14.677], [-5.755, 6.356, -13.487], [0.101, 8.628, -13.359], [-2.6, 5.756, -12.82], [3.607, 5.463, -12.741], [0.105, 4.119, -12.372], [-1.693, 2.241, -12.336], [-5.542, 8.517, -12.143], [-2.025, 9.814, -11.196], [-1.889, 7.043, -10.064], [-5.958, 7.214, -10.032], [3.871, 5.932, -10.168], [1.861, 7.22, -10.012], [0.069, 5.526, -10.117], [-3.901, 5.696, -10.012], [-3.984, 9.97, -8.166], [-2.016, 8.457, -8.01], [-5.988, 8.524, -8.003], [-2.042, 2.879, -7.978], [0.008, 4.219, -8.046], [-4.053, 4.255, -8.013], [-4.015, 5.667, -6.022], [-2.007, 7.089, -6.022], [4.015, 5.667, -6.022], [-6.022, 7.089, -6.022], [-0.0, 5.667, -6.022], [-2.007, 1.422, -6.022], [-2.007, 8.5, -4.015], [2.007, 2.833, -4.015], [-2.007, 2.833, -4.015], [-4.015, 4.245, -4.015], [-4.015, 9.911, -4.015], [-0.0, 4.245, -4.015], [-4.015, 5.667, -2.007], [-2.007, 7.089, -2.007], [4.015, 5.667, -2.007], [-6.022, 7.089, -2.007], [-0.0, 5.667, -2.007], [-2.007, 1.422, -2.007], [-2.007, 8.5, -0.0], [-6.022, 8.5, -0.0], [-2.007, 2.833, -0.0], [-4.015, 4.245, 0.0], [-4.015, 9.911, 0.0], [-0.0, 4.245, 0.0], [-4.015, 5.667, 2.007], [-2.007, 7.089, 2.007], [4.015, 5.667, 2.007], [-6.022, 7.089, 2.007], [-0.0, 5.667, 2.007], [-2.007, 1.422, 2.007], [-2.007, 8.5, 4.015], [-6.022, 8.5, 4.015], [-2.007, 2.833, 4.015], [-4.015, 4.245, 4.015], [-4.015, 9.911, 4.015], [-0.0, 4.245, 4.015], [-4.015, 5.667, 6.022], [-2.007, 7.089, 6.022], [4.015, 5.667, 6.022], [-6.022, 7.089, 6.022], [-0.0, 5.667, 6.022], [-2.007, 1.422, 6.022], [0.012, 4.239, 7.996], [-4.044, 4.222, 8.05], [-4.009, 9.901, 8.06], [-2.002, 2.88, 7.945], [-6.005, 8.475, 8.052], [-2.043, 8.448, 8.101], [-0.053, 5.839, 9.838], [1.976, 7.169, 9.889], [-4.099, 11.343, 10.051], [-3.837, 5.532, 10.101], [-5.977, 7.016, 10.099], [-2.02, 7.218, 10.238], [1.861, 3.144, 11.766], [-0.032, 4.573, 11.903], [-3.743, 4.313, 12.408], [-4.221, 10.239, 12.343], [-1.312, 1.999, 12.638], [-3.716, 7.26, 12.919], [-0.502, 7.757, 13.53], [-1.672, 5.076, 13.826], [-6.552, 7.54, 14.012], [1.492, 4.763, 14.546], [-6.178, 4.698, 14.873], [-2.743, 3.169, 15.275], [-3.556, 5.899, 15.736], [-0.951, 7.041, 16.488], [-0.351, 1.628, 15.981], [-5.258, 7.782, 16.537], [3.339, 4.661, 16.965], [-1.978, 2.731, 17.766], [-2.55, 9.411, 18.065], [-3.816, 4.945, 18.538], [0.449, 4.372, 18.578], [1.329, 7.498, 20.101], [-1.709, 7.465, 19.714], [-4.754, 8.532, 19.593], [-7.655, 6.425, 19.148], [-3.427, 3.014, 22.527], [-4.182, 6.64, 22.143], [2.415, 5.165, 21.773], [-2.488, 9.802, 21.907], [0.537, 2.384, 21.895], [-0.994, 5.258, 21.852]]}, "structure_relaxed_in_r2scan": {"lattice_angstrom": [[4.015, 5.667, 0.0], [-8.029, 5.667, 0.0], [3.72, -1.084, 43.26]], "species": ["Mg", "Mg", "Mg", "La", "La", "La", "As", "As", "Mg", "As", "Mg", "La", "La", "Mg", "As", "As", "La", "Ga", "As", "Al", "Al", "La", "As", "As", "Ga", "As", "Ga", "Ga", "As", "Al", "Al", "Al", "As", "As", "Ga", "As", "Ga", "As", "Ga", "As", "Al", "Al", "Al", "As", "As", "As", "Ga", "As", "Ga", "As", "Ga", "As", "Al", "Al", "Al", "As", "As", "As", "Ga", "As", "Ga", "As", "Ga", "As", "Al", "Al", "Al", "As", "As", "As", "Ga", "As", "Ga", "As", "Ga", "As", "As", "As", "As", "Al", "Al", "Al", "Ga", "As", "Ga", "Ga", "As", "As", "Al", "As", "As", "As", "La", "La", "Al", "Al", "As", "La", "La", "Ga", "As", "La", "Mg", "Mg", "Ga", "As", "Ga", "La", "La", "Mg", "Mg", "Mg", "La", "Mg", "Mg", "Mg", "La", "La", "La"], "cartesian_positions_angstrom": [[-5.424, 8.328, -18.9], [1.23, 7.508, -18.397], [-4.471, 4.931, -18.483], [-2.063, 7.676, -18.381], [-0.382, 4.36, -18.152], [4.095, 5.804, -17.974], [-1.231, 2.207, -16.287], [-5.565, 9.342, -16.36], [-4.861, 6.665, -16.052], [-2.134, 6.199, -15.833], [-3.346, 3.759, -15.872], [1.046, 6.035, -14.787], [-2.834, 9.402, -14.873], [0.664, 2.461, -14.598], [-5.787, 6.342, -13.543], [-0.009, 8.604, -13.359], [-2.639, 5.819, -12.84], [3.512, 5.452, -12.772], [0.065, 4.107, -12.326], [-1.786, 2.278, -12.322], [-5.416, 8.459, -12.146], [-1.998, 9.795, -11.26], [-1.887, 7.055, -10.058], [-5.937, 7.181, -10.034], [3.869, 5.919, -10.198], [1.847, 7.197, -10.008], [0.048, 5.517, -10.102], [-3.875, 5.671, -10.001], [-3.982, 9.984, -8.158], [-2.015, 8.464, -8.012], [-5.966, 8.512, -8.023], [-2.047, 2.874, -7.987], [0.015, 4.206, -8.028], [-4.049, 4.26, -7.991], [-4.015, 5.667, -6.022], [-2.007, 7.089, -6.022], [4.015, 5.667, -6.022], [-6.022, 7.089, -6.022], [0.0, 5.667, -6.022], [-2.007, 1.422, -6.022], [-2.007, 8.5, -4.015], [2.007, 2.833, -4.015], [-2.007, 2.833, -4.015], [-4.015, 4.245, -4.015], [-4.015, 9.911, -4.015], [0.0, 4.245, -4.015], [-4.015, 5.667, -2.007], [-2.007, 7.089, -2.007], [4.015, 5.667, -2.007], [-6.022, 7.089, -2.007], [0.0, 5.667, -2.007], [-2.007, 1.422, -2.007], [-2.007, 8.5, 0.0], [-6.022, 8.5, 0.0], [-2.007, 2.833, 0.0], [-4.015, 4.245, 0.0], [-4.015, 9.911, 0.0], [0.0, 4.245, 0.0], [-4.015, 5.667, 2.007], [-2.007, 7.089, 2.007], [4.015, 5.667, 2.007], [-6.022, 7.089, 2.007], [0.0, 5.667, 2.007], [-2.007, 1.422, 2.007], [-2.007, 8.5, 4.015], [-6.022, 8.5, 4.015], [-2.007, 2.833, 4.015], [-4.015, 4.245, 4.015], [-4.015, 9.911, 4.015], [0.0, 4.245, 4.015], [-4.015, 5.667, 6.022], [-2.007, 7.089, 6.022], [4.015, 5.667, 6.022], [-6.022, 7.089, 6.022], [0.0, 5.667, 6.022], [-2.007, 1.422, 6.022], [0.009, 4.24, 7.989], [-4.04, 4.214, 8.03], [-4.01, 9.901, 8.043], [-1.995, 2.868, 7.964], [-6.008, 8.474, 8.056], [-2.046, 8.448, 8.099], [-0.068, 5.84, 9.838], [1.986, 7.139, 9.895], [-4.083, 11.324, 10.049], [-3.835, 5.524, 10.084], [-5.962, 7.006, 10.08], [-2.032, 7.23, 10.224], [1.83, 3.13, 11.754], [-0.084, 4.525, 11.858], [-3.732, 4.312, 12.391], [-4.257, 10.265, 12.338], [-1.356, 2.023, 12.652], [-3.725, 7.28, 12.935], [-0.526, 7.829, 13.606], [-1.679, 5.075, 13.85], [-6.571, 7.573, 14.006], [1.49, 4.824, 14.501], [-6.154, 4.697, 14.856], [-2.836, 3.296, 15.385], [-3.508, 5.914, 15.705], [-0.863, 6.99, 16.536], [-0.318, 1.646, 16.052], [-5.217, 7.802, 16.563], [3.294, 4.699, 16.942], [-1.96, 2.81, 17.766], [-2.612, 9.279, 17.912], [-3.846, 5.024, 18.564], [0.518, 4.335, 18.584], [1.341, 7.486, 20.085], [-1.693, 7.614, 19.794], [-4.698, 8.484, 19.686], [-7.573, 6.323, 19.198], [-3.503, 3.024, 22.518], [-4.101, 6.725, 22.232], [2.37, 5.115, 21.735], [-2.489, 9.94, 22.1], [0.619, 2.28, 21.947], [-1.059, 5.239, 21.791]]}}], "notes_on_the_results": {"why_null": "Values of interface_energy_J_per_m2 and interface_energy_with_no_reservoir_J_per_m2 that aren't known to be sound are left out.", "notes": ["in cells 1 and 3 the two interfaces together are rich in the semiconductor's anions, as the search could choose among a face's endings and add atoms; a real contact with fewer to draw on could have another barrier", "in cell 2 none of the contact's atoms is clear of the semiconductor's, so the Fermi level is the reacted layer's, which needn't be a metal", "in all of its cells the two crystals have mixed, so the interface isn't abrupt: the barrier there is that of the mixed layer found, and not of the contact's own crystal and face, and the interface energy includes the heat of that reaction, as far as this thin cell and short search let it go", "the search could add or remove atoms at the chemical potentials given, as if from a reservoir", "in cell 3 the thin contact has sheared, changed its structure or lost its order, as most atoms in its middle have left its crystal's sites, and the interface energy includes what that gained"]}, "run_times": ["structure search with the learned potential PET-MAD, 5 runs (75 to 153 atoms): 363 to 574 s each on 16 vCPUs (AMD EPYC).", "r²SCAN relaxation of a contact's cell in our DFT code, 3 runs (75 to 120 atoms): 76 to 497 s each on 16 vCPUs (AMD EPYC, Intel Xeon).", "r²SCAN single point of a contact's cell in our DFT code, 2 runs (75 to 120 atoms): 70 to 152 s each on 16 vCPUs (AMD EPYC).", "r²SCAN single point of the bulk semiconductor in our DFT code (4 atoms): 3 s on 16 vCPUs (AMD EPYC).", "r²SCAN single points of the bulk references in our DFT code, 6 runs (1 to 4 atoms): 3 to 17 s each on 8 vCPUs (AMD EPYC, Intel Xeon).", "r²SCAN single points of the bulk references in our DFT code (1 atoms): 5 s on 16 vCPUs (AMD EPYC).", "r²SCAN single point of a contact's cell in our DFT code (119 atoms): 85 s on 32 vCPUs (AMD EPYC)."]}